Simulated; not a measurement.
{"formula": "Cs2PbBr3Cl", "space_group": "Immm", "property": "effective masses", "method": {"name": "r²SCAN+rVV10 without spin–orbit coupling or phonons, as the bare bands' conductivity masses, averaged over each edge's carriers at 300 K", "program": "The DFT code and BoltzTraP2 26.3.1", "known_error": "Without spin–orbit coupling, masses in compounds of Tl, Pb, Bi, Po or At can be far off, and in our tests on two lead chalcogenides were about four times the measured ones or more."}, "notes": ["A carrier's mass is the harmonic mean over directions.", "The distance to the next band is the least at one k-point, among the states within 0.1 eV of the edge.", "Spin–orbit coupling on its heavy atoms can change the masses markedly.", "Values are capped at 50 mₑ. A heavier mass is only rough, and the interpolation's noise can make it far too light.", "Coordinates of k are in the reciprocal axes of the conventional cell.", "The remaining notes are on the crystal's structure and ground state.", "Without spin–orbit coupling, the gap in r²SCAN+rVV10 of a halide of Tl or Pb is typically about 10% too narrow.", "With spin–orbit coupling a gap in r²SCAN+rVV10 is usually too narrow, so it needn't be nearer the real one than the gap without."], "structure": {"cell": {"a": 5.609, "b": 5.822, "c": 18.017}, "sites": [["Cs", "4i", 0, 0, 0.362], ["Pb", "2a", 0, 0, 0], ["Br", "2d", 0.5, 0, 0.5], ["Br", "4i", 0, 0, 0.1663], ["Cl", "2b", 0, 0.5, 0.5]], "relaxed_in": "r²SCAN+rVV10", "starting_structure": "a calculated one from the Alexandria database"}, "values": {"electron_mass_mₑ": 0.27, "electron_masses_by_direction_mₑ": {"along b": 0.1, "along a": 0.88, "along c": 46}, "electron_density_of_states_mass_mₑ": 1.1, "effective_density_of_conduction_states_at_300_K_per_cm3": 2.8e+19, "conduction_bottom_at": "zone-boundary point k = (0.5, 0.5, 0)", "distance_to_the_next_conduction_band_eV": 0.16, "hole_mass_mₑ": 0.34, "hole_masses_by_direction_mₑ": {"along b": 0.19, "along a": 0.28, "along c": "over 50"}, "hole_density_of_states_mass_mₑ": 1.0, "effective_density_of_valence_states_at_300_K_per_cm3": 2.6e+19, "valence_top_at": "zone-boundary point k = (0.5, 0.5, 0)", "distance_to_the_next_valence_band_eV": 1.27}, "ground_state": {"method": "r²SCAN+rVV10", "program": "dft", "energy_above_hull_meV_per_atom": 27, "magnetic_order": "none"}, "notes_on_the_results": {"notes": ["Holes, whose edge lies at the zone-boundary point k = (0.5, 0.5, 0): 0.19 mₑ along b, 0.28 along a and 1100 along c, with a harmonic mean of 0.34. Their density-of-states mass, with all bands and valleys, is 1.01 mₑ. At the edge's own wavevector, the next band lies 1.36 eV lower. Among the states within 0.1 eV of the edge, that vertical distance falls to about 1.27 eV."]}, "run_times": {"this_property": ["r²SCAN+rVV10 single point with band energies (7 atoms, 32 k-points, bands at 40 k-points): 23 s on 4 vCPUs (Intel Xeon).", "r²SCAN+rVV10 single point with band energies, 5 runs (7 atoms, 32 k-points): from 8 s (bands at 256 k-points) to 29 s (bands at 320 k-points) on 16 vCPUs (Intel Xeon), summing to 79 s.", "BoltzTraP2, band interpolation and Boltzmann transport (7 atoms, 3 bands, 634 irreducible k-points): 14 s on 4 vCPUs (AMD EPYC).", "Together these used 24 vCPU-minutes."]}}